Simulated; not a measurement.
{"formula": "Tl5Se2I", "space_group": "I4/mcm", "property": "lattice thermal conductivity", "of": {"temperature_K": 300}, "method": {"name": "the phonons' Boltzmann equation with three-phonon, four-phonon and isotope scattering, and wave-like tunnelling between branches, on forces from r²SCAN+rVV10", "program": "The DFT code, phono3py 4.13 and FourPhonon 1.3, with our own scripts for the force constants", "known_error": "In our tests near 300 K, some in PBEsol, crystals that were too anharmonic for this method or had imaginary modes came out at 0.3 to 4 times the measured value."}, "notes": ["The crystal is taken as perfectly ordered, and any mixing of its elements on one kind of site, as in a solid solution, would usually lower the conductivity, and greatly if their masses differ widely.", "An element's sites are numbered in the order in which the structure lists them.", "Wavevectors q are in the reciprocal axes of the conventional cell.", "The vibrations are calculated without spin–orbit coupling, which can shift them with such heavy atoms.", "The remaining notes are on the crystal's structure and ground state.", "Without spin–orbit coupling, a narrow gap in r²SCAN+rVV10 of a compound of Sb, Te, Hg or Tl can be too wide as well as too narrow.", "With spin–orbit coupling a gap in r²SCAN+rVV10 is usually too narrow, so it needn't be nearer the real one than the gap without."], "caution": "Some of these results are doubtful; see the notes after them.", "values": {"conductivity_W_per_m_K": null}, "structure": {"cell": {"a": 8.671, "c": 13.521}, "sites": [["Tl", "4c", 0, 0, 0], ["Tl", "16l", 0.1436, 0.6436, 0.1399], ["Se", "8h", 0.3385, 0.8385, 0], ["I", "4a", 0, 0, 0.25]], "relaxed_in": "r²SCAN+rVV10", "starting_structure": "a calculated one from the Materials Project"}, "ground_state": {"method": "r²SCAN+rVV10", "program": "dft", "energy_above_hull_meV_per_atom": 0, "magnetic_order": "none"}, "notes_on_the_results": {"notes": ["The conductivity isn't settled, since in displacements as large as thermal motion's at 300 K the cubic forces are 30.2% of the harmonic ones, and we trust force constants of the lattice at rest only up to 30%. The fitted force constants give no imaginary phonon.", "Its phonons' widths are on average 10.6% of their frequencies, where we trust this perturbation theory only up to 8%. The solution itself came to 0.38 W/(m K), as a mean over directions. That and the figures below may be far off, and count as no values. In our tests, crystals that were too anharmonic mostly came out at 0.4 to 0.9 times their measured conductivities, but CuI at 4 times. The force constants were fitted to the forces in 68 randomly displaced supercells, with Born charges found by perturbation theory with r²SCAN.", "By direction, the solution came to 0.40 W/(m K) in the plane of a and b, and 0.34 along c.", "The heat capacity is 1.29 MJ/(m³ K). In displacements as large as classical thermal motion's, the cubic forces are 30% of the harmonic ones. The strongest bonds set that figure, which says little of a loosely held atom. Over all the modes, most of which carry little heat, the phonons' widths are on average 10.6% of their frequencies. Four-phonon collisions make 17% of the scattering of those that carry the heat.", "Half of the heat is carried by phonons below 19 cm⁻¹, and nine tenths below 54, in a spectrum that reaches 136. Half is carried by free paths of over 5.4 nm, in modes that hold 1.1% of the heat capacity. Half is carried by phonons that are faster than 1.0 km/s, and half by those that live longer than 5.8 ps. These medians follow whichever modes still carry the heat, so more scattering can raise them.", "By frequency, in steps of 10 cm⁻¹ from zero, the shares of the heat are 20, 31, 21, 9, 7, 5, 2 and 1%, with 5% above 80. By branch, counted from the lowest at each wavevector, the first 6 carry 18, 21, 26, 4, 2 and 1%, and the other 42 together 28%.", "These are the 8 modes with the largest shares of the heat on this mesh of 490 wavevectors, each with its number of equivalent wavevectors, its frequency, speed and lifetime, and their joint share: branch 3 at q = (1/7, 0, 0), ×4, 13 cm⁻¹, 2.2 km/s, 15 ps, 4.2%; branch 3 at q = (1/7, 0, 1/5), ×8, 15 cm⁻¹, 2.0 km/s, 11 ps, 3.8%; branch 2 at q = (1/7, 0, 0), ×4, 7 cm⁻¹, 1.3 km/s, 40 ps, 3.8%; branch 3 at q = (1/7, 1/7, 1/5), ×8, 20 cm⁻¹, 2.1 km/s, 9.8 ps, 3.6%; branch 2 at q = (1/7, 0, 1/5), ×8, 9 cm⁻¹, 1.2 km/s, 26 ps, 3.4%; branch 1 at q = (1/7, 0, 0), ×4, 6 cm⁻¹, 1.1 km/s, 50 ps, 3.3%; branch 3 at q = (1/7, 1/7, 0), ×4, 19 cm⁻¹, 2.3 km/s, 12 ps, 3.0%; branch 3 at q = (0, 0, 1/5), ×2, 9 cm⁻¹, 1.6 km/s, 36 ps, 2.2%. The modes nearest Γ also stand for the longer waves that the mesh misses, so their shares, and those of the lowest frequencies, depend on the mesh. The four-phonon rates are sampled at random, so the lifetime and share of a mode that is scattered mostly that way can be far off.", "It would be 13% higher without four-phonon scattering, the same with one isotope of each element, and the same by relaxation times. Tunnelling between modes gives 39% of it, or 0.15 W/(m K), which is left out of the shares of the heat above. Our own correction for the longest sound waves, which phono3py's mesh samples poorly, gives 8% of the conductivity. In grains of 100 nm, whose walls scatter every phonon, it is 0.35 W/(m K), or 92% as much. That includes 0.15 W/(m K) of tunnelling, which was calculated again with the walls' scattering added to the modes' widths. Of the heat in those grains, tunnelling aside, half is carried below 21 cm⁻¹ and nine tenths below 56, and the lowest three branches carry 60%. With tunnelling, the conductivity within such a grain is 0.37 W/(m K) along a, 0.37 along b and 0.31 along c. Tunnelling isn't calculated again for the mean values without four-phonon scattering and with one isotope of each element, but is held at 0.15 W/(m K).", "By the fitted force constants, the lowest optical mode at Γ is 26 cm⁻¹, moving the atoms mostly along c, with 70% of its kinetic energy on Tl (46% on Tl1 and 24% on Tl2) and 28% on I; and the lowest mode of the waves that double the cell, at q = (1/2, 1/2, 0), is 17 cm⁻¹, moving the atoms mostly perpendicular to c, with 78% of its kinetic energy on Tl (51% on Tl2 and 27% on Tl1) and 12% on I. Under 40 cm⁻¹ the fit can be off by tens of cm⁻¹, and can hide a weak instability. A mode can be low because its atoms are heavy, so these shares needn't show which atom is held most loosely.", "At 300 K its phonons are strongly damped. Heat then also shifts their frequencies, which is left out, and can change the value by a third or more.", "A separate calculation of its harmonic spectrum, by frozen waves, found no imaginary mode at its own wavevectors."]}, "run_times": {"this_property": ["Drawing of randomly displaced supercells: 1 s on 4 vCPUs (AMD EPYC).", "r²SCAN+rVV10 single point, 72 runs: from 11 s (48 atoms, 4 k-points) to 73 s (80 atoms, 12 k-points) on 16 vCPUs, summing to 33 min.", "r²SCAN DFPT permittivity and Born charges with their ground state (16 atoms, 75 k-points, further k-points of its own for the field's response): 92 s on 16 vCPUs (AMD EPYC).", "phono3py and FourPhonon, phonon Boltzmann transport with three-phonon scattering and randomly sampled four-phonon processes, after a fit of force constants to given forces (16 atoms, 490 three-phonon q-points): 4.7 min on 16 vCPUs (Intel Xeon).", "Together these used 10 vCPU-hours."]}}